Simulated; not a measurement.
{"material": "amorphous Hf₆₉Al₂₆Si₅ oxynitride with 30% N", "family": "amorphous high-κ oxides", "design": {"base": "Hf", "second": "Si", "second_percent": 5, "third": "Al", "third_percent": 26, "fourth": null, "fourth_percent": 0, "nitrogen": 30}, "nominal_atomic_percent": {"Al": 9.9, "Hf": 26.27, "N": 18.58, "O": 43.34, "Si": 1.9}, "method": "One cell of this glass, which learned potentials quenched from the melt and DFT then relaxed. One cell's values scatter about the glass's. Springs kept the hot anions from pairing. So fast a quench leaves more disorder than a real glass has, and the composition may really crystallise or unmix. VASP then calculated the cells in r²SCAN+rVV10 at one k-point, without spin. A cell counts as relaxed if no force is over 0.15 eV/Å. A learned potential proposes how the ions follow a strain or a field, and directions in which it slides are pinned. That can leave one cell's modulus a fifth too high. The moduli are Voigt's averages, an upper bound. Neighbours are counted within 1.32 times the cation's usual distance to its three nearest anions, and their means are over the cations. The mean bond length averages each kind of bond's median. The formation energy is from the elements' crystals and molecules, whose runs had their own cutoff and k-meshes, with no correction. The electrons' responses are plain r²SCAN's. The spectrum is of independent electrons on a finer mesh, with the empty bands raised by HSE06's shift. Tauc's line is fitted where α is 30,000 to 200,000 per cm, and no gap is given where it ends well below the cells' lowest transitions. The index is at 633 nm, from ε∞ in a finite field, with that spectrum's dispersion.", "check_against_measurements": {"summary": "Against measurements on dense films and bulk glasses of oxides and oxynitrides, this method's mean error, and its root-mean-square error in a change, were: density 1% low and 5% (45 cases); Young's modulus 18% low and 21% (29 cases); index 1% high and 3% (34 cases); dielectric constant κ 3% low and 37% (76 cases); Tauc gap 13% low and 23% (31 cases, and 1 with no value). Over amorphous materials of all sorts, they were 1% high and 2% for 50 bond lengths, and 1% high and 13% for 53 coordination numbers. No formation energy or thermal conductivity was compared.", "properties": {"density": {"bar": "met", "least_change_taken_as_resolved": "12%"}, "Young's modulus": {"bar": "missed, with an error in a change of 21% (23% among films), against a bar of 11% and 64% for predicting no change", "least_change_taken_as_resolved": "26%"}, "refractive index": {"bar": "missed, with an error in a change of 4.1% among films, against a bar of 3.5% and 19% for predicting no change", "least_change_taken_as_resolved": "7%"}, "dielectric constant κ": {"bar": "missed, with an error in a change of 37% (45% among films), against a bar of 15% and 90% for predicting no change", "least_change_taken_as_resolved": "57%"}, "Tauc gap": {"bar": "missed, with an error in a change of 23%, against a bar of 9% and 39% for predicting no change", "least_change_taken_as_resolved": "26%"}, "mean bond length": {"bar": "missed, with an error in a change of 2.7% among films, against a bar of 2% and 22% for predicting no change", "least_change_taken_as_resolved": "4%"}, "mean coordination number": {"bar": "missed, with an error in a change of 13% (15% among films), against a bar of 10% and 69% for predicting no change", "least_change_taken_as_resolved": "17%"}}}, "atoms_in_the_cell": {"Al": 10, "Hf": 25, "N": 18, "O": 42, "Si": 2}, "density_g_per_cm3": 8.12, "youngs_modulus_gpa": 165.401, "mean_coordination": 5.541, "mean_bond_length_angstrom": 2.051, "formation_energy_ev_per_atom": -2.925, "static_dielectric_constant": 17.626, "refractive_index": 2.187, "tauc_gap_ev": 4.033, "bulk_modulus_gpa": 148.215, "shear_modulus_gpa": 62.938, "electronic_dielectric_constant": 4.584, "hse06_gap_between_levels_at_gamma_ev": 3.672, "failures": [], "structure_from_the_learned_potential": {"cubic_cell_side_angstrom": 10.536, "positions_angstrom": {"Al": [[3.802, 9.263, 3.997], [5.699, 6.96, 4.663], [9.809, 3.684, 3.657], [2.739, 9.979, 1.071], [10.462, 0.13, 1.076], [0.665, 5.003, 9.943], [10.022, 6.013, 5.07], [4.769, 2.369, 7.184], [3.859, 7.874, 7.673], [9.608, 8.375, 3.176]], "Hf": [[8.202, 6.404, 10.397], [8.507, 3.373, 1.011], [3.087, 1.837, 10.03], [6.952, 8.905, 1.535], [8.872, 9.413, 8.897], [9.432, 1.5, 6.341], [4.86, 1.259, 2.472], [1.767, 3.885, 1.992], [5.057, 4.59, 2.22], [1.339, 0.617, 4.069], [6.309, 10.339, 5.754], [2.493, 0.03, 7.029], [2.104, 3.528, 7.417], [0.47, 7.53, 0.82], [6.972, 4.116, 4.705], [5.591, 10.104, 8.606], [10.361, 2.082, 9.304], [3.5, 3.262, 4.616], [0.586, 7.056, 7.714], [8.061, 7.616, 6.471], [8.664, 4.393, 7.74], [2.125, 6.391, 4.1], [4.404, 7.417, 0.449], [8.543, 0.8, 3.29], [5.539, 3.921, 9.868]], "N": [[3.983, 3.219, 8.674], [5.974, 1.094, 7.345], [10.321, 6.676, 9.653], [9.133, 1.362, 0.641], [8.069, 0.561, 5.181], [3.27, 4.953, 3.044], [10.418, 10.237, 2.856], [9.446, 4.063, 9.781], [3.219, 1.932, 6.225], [6.756, 0.7, 1.929], [5.371, 3.029, 3.587], [6.687, 5.966, 5.947], [6.665, 4.825, 8.458], [8.98, 7.513, 1.477], [7.14, 9.986, 10.152], [2.371, 2.261, 3.231], [9.45, 5.955, 6.853], [9.223, 0.834, 8.289]], "O": [[2.176, 8.408, 7.75], [8.05, 9.324, 3.1], [4.515, 9.317, 6.858], [4.348, 2.923, 0.996], [0.862, 7.538, 2.982], [6.124, 5.749, 3.439], [2.836, 10.135, 2.781], [4.467, 5.43, 0.323], [1.582, 5.223, 8.407], [7.188, 9.309, 7.401], [5.017, 0.039, 4.145], [10.48, 3.17, 7.421], [3.665, 0.323, 8.762], [8.115, 2.932, 3.083], [4.624, 8.258, 9.238], [1.529, 0.646, 0.512], [1.077, 6.789, 5.707], [6.576, 8.39, 5.09], [0.644, 4.905, 3.931], [6.894, 2.354, 10.281], [1.562, 3.293, 10.501], [3.967, 7.503, 4.403], [6.434, 7.268, 0.454], [4.398, 6.249, 7.372], [2.495, 8.32, 0.603], [10.283, 3.637, 1.945], [10.211, 2.085, 4.333], [4.143, 0.434, 0.674], [2.533, 9.794, 5.136], [7.922, 7.467, 8.771], [2.533, 4.573, 5.78], [10.281, 9.374, 10.424], [8.092, 3.201, 6.216], [1.376, 5.658, 0.937], [8.778, 4.955, 4.31], [5.284, 3.881, 6.242], [9.833, 8.597, 7.332], [0.688, 0.543, 6.096], [6.988, 4.707, 0.879], [9.218, 7.583, 4.723], [4.993, 8.579, 2.053], [1.636, 1.635, 8.47]], "Si": [[7.436, 0.932, 0.369], [5.686, 5.301, 7.127]]}}, "structure_relaxed_by_dft": {"cubic_cell_side_angstrom": 10.532, "positions_angstrom": {"Al": [[3.832, 9.243, 3.946], [5.718, 6.95, 4.662], [9.805, 3.678, 3.65], [2.736, 9.988, 1.049], [10.455, 0.126, 1.076], [0.655, 5.0, 9.947], [10.02, 6.016, 5.063], [4.762, 2.374, 7.178], [3.863, 7.878, 7.662], [9.61, 8.364, 3.174]], "Hf": [[8.185, 6.401, 10.391], [8.479, 3.37, 1.022], [3.083, 1.846, 10.014], [6.938, 8.898, 1.569], [8.861, 9.412, 8.896], [9.434, 1.493, 6.343], [4.827, 1.244, 2.466], [1.75, 3.909, 2.004], [5.068, 4.583, 2.215], [1.361, 0.617, 4.06], [6.297, 10.348, 5.764], [2.49, 0.026, 7.005], [2.092, 3.539, 7.412], [0.467, 7.534, 0.823], [6.981, 4.09, 4.698], [5.58, 10.104, 8.62], [10.375, 2.088, 9.327], [3.509, 3.265, 4.615], [0.584, 7.055, 7.716], [8.056, 7.629, 6.475], [8.66, 4.391, 7.736], [2.15, 6.378, 4.133], [4.396, 7.414, 0.454], [8.547, 0.8, 3.292], [5.523, 3.924, 9.862]], "N": [[3.972, 3.23, 8.66], [5.978, 1.104, 7.358], [10.305, 6.675, 9.656], [9.114, 1.353, 0.656], [8.068, 0.561, 5.182], [3.274, 4.963, 3.04], [10.434, 10.213, 2.852], [9.431, 4.077, 9.799], [3.217, 1.936, 6.214], [6.745, 0.688, 1.942], [5.375, 3.02, 3.575], [6.698, 5.961, 5.942], [6.66, 4.808, 8.449], [8.957, 7.512, 1.478], [7.126, 9.972, 10.163], [2.387, 2.26, 3.218], [9.448, 5.949, 6.853], [9.242, 0.828, 8.3]], "O": [[2.181, 8.406, 7.731], [8.066, 9.334, 3.109], [4.532, 9.319, 6.862], [4.36, 2.914, 0.982], [0.856, 7.507, 2.992], [6.13, 5.739, 3.44], [2.872, 10.175, 2.758], [4.453, 5.436, 0.319], [1.576, 5.227, 8.408], [7.187, 9.32, 7.415], [5.029, 0.039, 4.143], [10.46, 3.164, 7.442], [3.659, 0.343, 8.735], [8.101, 2.944, 3.095], [4.605, 8.26, 9.237], [1.519, 0.659, 0.5], [1.058, 6.773, 5.715], [6.573, 8.39, 5.102], [0.669, 4.873, 3.895], [6.883, 2.357, 10.296], [1.541, 3.291, 10.482], [3.977, 7.488, 4.414], [6.418, 7.282, 0.462], [4.401, 6.252, 7.36], [2.486, 8.323, 0.616], [10.259, 3.63, 1.934], [10.206, 2.07, 4.32], [4.154, 0.421, 0.635], [2.565, 9.782, 5.109], [7.906, 7.445, 8.751], [2.529, 4.591, 5.771], [10.277, 9.373, 10.42], [8.101, 3.195, 6.211], [1.375, 5.659, 0.933], [8.791, 4.951, 4.313], [5.289, 3.879, 6.226], [9.821, 8.59, 7.336], [0.698, 0.534, 6.086], [6.971, 4.715, 0.872], [9.217, 7.584, 4.723], [4.964, 8.57, 2.102], [1.638, 1.643, 8.453]], "Si": [[7.418, 0.924, 0.383], [5.694, 5.302, 7.117]]}}, "run_times": ["melt and quench on the learned potential PET-MAD-S 1.6 (with VASP's single points, to correct its pressure), 6 runs (97 to 100 atoms): 4,924 to 9,415 s each on 4 vCPUs (AMD EPYC, Intel Xeon).", "r²SCAN+rVV10 relaxation in VASP, 6 runs (97 to 100 atoms): 267 to 499 s each on 16 vCPUs (AMD EPYC, Intel Xeon).", "r²SCAN response to a field in VASP, 4 runs (97 to 100 atoms): 1,300 to 1,795 s each on 16 vCPUs (AMD EPYC).", "r²SCAN+rVV10 force constants in VASP, 4 runs (97 to 100 atoms): 434 to 834 s each on 16 vCPUs (AMD EPYC, Intel Xeon).", "r²SCAN+rVV10 elastic constants in VASP, 6 runs (97 to 100 atoms): 619 to 1,281 s each on 16 vCPUs (AMD EPYC, Intel Xeon).", "HSE06 levels in VASP, 4 runs (97 to 100 atoms): 192 to 241 s each on 16 vCPUs (AMD EPYC, Intel Xeon).", "r²SCAN optical spectrum in VASP, 4 runs (97 to 100 atoms): 387 to 622 s each on 16 vCPUs (AMD EPYC, Intel Xeon)."]}